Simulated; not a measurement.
{"formula": "AgSbF6", "space_group": "Ia-3", "property": "band gap under pressure", "method": {"name": "r²SCAN, from cells of slightly less and more volume with the shape and atoms relaxed, at 0 K", "program": "dft", "known_error": "In our tests of r²SCAN on nine mostly stiff crystals without moments, the gap's dE/d ln V was on average 1.0 eV from the measured one and its dE/dP 7 meV per GPa, though a soft crystal's error per GPa can be many times that."}, "notes": ["The slopes leave out spin–orbit coupling, which can change them.", "The remaining notes are on the crystal's structure and ground state.", "r²SCAN puts Cu's and Ag's filled d levels too high, so such a compound's gap is typically 1 to 2 eV too narrow, and can close.", "With spin–orbit coupling a gap in r²SCAN is usually too narrow, so it needn't be nearer the real one than the gap without."], "caution": "The crystal's structure or ground state is in some doubt; see the notes after the results.", "values": {"gap_slope_with_pressure_meV_per_GPa": -84.1, "gap_slope_with_log_volume_eV": 3.01, "least_direct_gap_slope_with_log_volume_eV": 3.01, "hydrostatic_bulk_modulus_GPa": 35.8}, "structure": {"cell": {"a": 9.72}, "sites": [["Ag", "8a", 0, 0, 0], ["Sb", "8b", 0.25, 0.25, 0.25], ["F", "48e", 0.1039, 0.1361, 0.3118]], "relaxed_in": "r²SCAN", "starting_structure": "a measured one from the Crystallography Open Database"}, "ground_state": {"method": "r²SCAN", "program": "dft", "energy_above_hull_meV_per_atom": 0, "band_gap_eV": 2.26, "band_gap_with_spin_orbit_eV": 2.11, "magnetic_order": "none"}, "notes_on_the_results": {"notes": ["With 2% less and more volume (steps of 0.02 in ln V), and the shape and atoms relaxed, the pressure changes by +0.77 and −0.66 GPa, which is a bulk modulus of 35.8 GPa.", "The r²SCAN gap changes by −60 meV when squeezed and by +60 meV when stretched, so dE/d ln V is 3.01 eV and dE/dP is −84.1 meV per GPa.", "The gap stays direct, so the least direct gap has nearly the same slope.", "The remaining notes are on the crystal's structure and ground state.", "Learned potentials relaxed some other structures of this formula and put them higher, and DFT didn't calculate them, so one may still be lower.", "The ground state's band edges weren't searched for again with spin–orbit coupling, so its gap with that may be too wide."]}, "run_times": {"this_property": ["r²SCAN relaxation in a fixed cell, 3 runs (32 atoms, 5×5×5 k-mesh): from 11 s (2 steps) to 17 s (4 steps) on 16 vCPUs (AMD EPYC), summing to 41 s.", "r²SCAN single point with band energies, 3 runs (32 atoms, 3×3×3 k-mesh, bands at 8 k-points): 14 s each on 4 vCPUs (AMD EPYC), summing to 42 s.", "Together these used 14 vCPU-minutes."]}}